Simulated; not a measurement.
{"formula": "PbS", "space_group": "Fm-3m", "property": "a dopant's or impurity's charge states, levels and formation energy", "of": {"defect": "Ag on Pb's site"}, "series": ["Guests on Pb's site in PbS (Fm-3m)", "Ag on Pb's site in different crystals"], "results": {"r²SCAN+rVV10": {"method": {"name": "r²SCAN+rVV10 supercell at one k-point, searched from several starting structures in PBEsol, corrected for its size, and set against HSE06's band edges, with the energies of the states that are stable or nearly so from a larger supercell of 128 atoms at four k-points", "program": "VASP 6.6.1 for the supercells and the alignment of the band edges, and our DFT code for the host's permittivities, gap in HSE06 and competing phases, with our own scripts for the search, the relaxations and the size correction", "known_error": "As it's run here, against 33 measured levels of 4d and 5d metals on a site (21 in Si or Ge), this method was 0.18 eV off on average, or 14% of the gap (35% at worst), and mostly too high, where guessing mid-gap is 26% off. Any that it didn't find in the gap (5) count as at its edge. That passed our mark. As it's run here, 23 levels of single acceptors were 0.20 eV from measured ones on average, or 48% of their mean depth, and mostly too deep. It gave no value for 1 more, which may be the harder ones. For impurities of all sorts it missed our pass mark in Ge, since it lacked over a fifth of the levels and it often mistook the change from one guest to another: 29 levels were 24% of the gap off on average, and mostly too high. The tests of the method as it's run here weren't blind: the calculation, and our rules for which values count, were refined after results on those cases had been seen, though nothing was fitted to them. With earlier builds and no larger supercell, a blind test missed our pass mark on 15 acceptors, whose depths were 0.20 eV from measured ones on average (75% of the mean depth), and mostly too large. Formation energies were checked only for 8 interstitial 3d metals in Si, and were 0.43 eV (16%) from measured ones on average, and mostly too low.", "formation_energies": "They are VASP's, all lowered by 0.04 eV, which is our DFT code's difference from it on single points at a charge of −1, each with its own elements. That is because VASP's PAW files here are lighter."}, "values": {"host_band_gap_in_HSE06_eV": 0.8, "stable_charges": [0, -1], "transition_levels": [{"charges": "0/-1", "rests_on": "a hydrogen-like model with r²SCAN's band mass", "above_valence_band_eV": 0.0, "below_conduction_band_eV": 0.8, "kind": "shallow acceptor"}], "formation_energy_with_fermi_level_at_valence_band_top_eV": {"0": 0.41, "-1": 0.41}, "formation_energy_with_fermi_level_in_mid_gap_eV": 0.0, "growth_for_these_energies": {"favours_the_defect": "most", "chemical_potentials_from_elements_at_0_K_eV": {"Ag": -0.12, "Pb": -1.26}, "in_equilibrium_with": ["solid AgS₂ (structure by analogy)", "solid Ag₂S from the Materials Project"]}}, "bader_charges": {"method": "Bader's partition of r²SCAN+rVV10's density in our DFT code, on VASP's structures and spins, in units of e. They are usually much smaller than formal charges.", "by_the_cell's_charge": {"−1": {"guest": 0.42, "atom_that_it_replaces": 1.06, "nearest_neighbours": [{"element": "S", "count": 3, "mean_charge": -1.02, "in_the_perfect_crystal": -1.06}]}}}, "second_code": {"method": "Our DFT code repeated the stable states in r²SCAN+rVV10 as single points on VASP's structures and spins, with its own PAW files and its own energies of the elements. It then searched each for a lower electronic state, with the spin free and the atoms held. The structures, the band edges, any change in a larger supercell and any hydrogen-like estimate are taken from the first calculation, so those aren't checked.", "formation_energy_from_the_elements_in_mid_gap": {"VASP_eV": 1.18, "dft_eV": 1.14, "difference_as_percent": -3.4}, "search_by_charge": {"−1": "It found no state more than 0.05 eV lower."}}}, "HSE06": {"method": {"name": "HSE06 supercell at one k-point, with the atoms relaxed from where r²SCAN+rVV10 left them after a search in PBEsol, and corrected for its size, with r²SCAN+rVV10's changes of energy in a larger supercell of 128 atoms at four k-points", "program": "Our DFT code, after the semilocal runs in VASP 6.6.1, with our own scripts for the search, the relaxations and the size correction", "known_error": "As it's run here, against 33 measured levels of 4d and 5d metals on a site (21 in Si or Ge), this method was 0.12 eV off on average, or 10% of the gap (32% at worst), and mostly too high, where guessing mid-gap is 26% off. Any that it didn't find in the gap (6) count as at its edge. That passed our mark. As it's run here, 22 levels of single acceptors were 0.12 eV from measured ones on average, or 29% of their mean depth. It gave no value for 2 more, which may be the harder ones. For impurities of all sorts it missed our pass mark in Ge, since it lacked over a fifth of the levels and it often mistook the change from one guest to another: 30 levels were 24% of the gap off on average, and mostly too high. The tests of the method as it's run here weren't blind: the calculation, and our rules for which values count, were refined after results on those cases had been seen, though nothing was fitted to them."}, "values": {"host_band_gap_eV": 0.8, "stable_charges": [0, -1], "transition_levels": [{"charges": "0/-1", "rests_on": "a hydrogen-like model with r²SCAN's band mass", "above_valence_band_eV": 0.0, "below_conduction_band_eV": 0.8, "kind": "shallow acceptor"}]}}, "DD-RSH-CAM": {"method": {"name": "DD-RSH-CAM supercell at one k-point, with the atoms relaxed from where r²SCAN+rVV10 left them after a search in PBEsol, and corrected for its size, with r²SCAN+rVV10's changes of energy in a larger supercell of 128 atoms at four k-points", "program": "Our DFT code, after the semilocal runs in VASP 6.6.1, with our own scripts for the search, the relaxations and the size correction", "known_error": "As it's run here, against 31 measured levels of 4d and 5d metals on a site (21 in Si or Ge), this method was 0.17 eV off on average, or 13% of the gap (32% at worst), and mostly too high, where guessing mid-gap is 25% off. Any that it didn't find in the gap (6) count as at its edge. That passed our mark. It gave no value for 2 more. As it's run here, 20 levels of single acceptors were 0.53 eV from measured ones on average, or 122% of their mean depth, and mostly too deep. We count that as a miss. It gave no value for 4 more, which may be the harder ones. For impurities of all sorts it missed our pass mark in Ge, since it lacked over a fifth of the levels and it often mistook the change from one guest to another: 30 levels were 23% of the gap off on average, and mostly too high. The tests of the method as it's run here weren't blind: the calculation, and our rules for which values count, were refined after results on those cases had been seen, though nothing was fitted to them."}, "values": {"host_band_gap_eV": 0.59, "stable_charges": [0, -1], "transition_levels": [{"charges": "0/-1", "rests_on": "a hydrogen-like model with r²SCAN's band mass", "above_valence_band_eV": 0.0, "below_conduction_band_eV": 0.59, "kind": "shallow acceptor"}]}}}, "agreement": "The functionals r²SCAN+rVV10, HSE06 and DD-RSH-CAM agree that this defect can turn negative (an acceptor level), and that it is stable at a charge of 0 and −1. A level counts here however deep it is, and needn't dope the crystal. The one level that can be compared is (0/−1): r²SCAN+rVV10, HSE06 and DD-RSH-CAM make it shallow by the same hydrogen-like model, and differ by under 1% of the gap. These results aren't independent: the hybrids start from r²SCAN+rVV10's structures and spins, or from each other's, and try no other charge, and r²SCAN+rVV10 takes HSE06's band edges.", "formation_energy_from_the_elements_in_mid_gap": {"about": "The guest comes from its element at 0 K, and any atom that it replaces returns to its own, so no compound limits their chemical potentials. The Fermi level is in the middle of HSE06's gap, and each method has its own lowest charge there. The elements have r²SCAN's structures and magnetic orders in each method, but for weak moments and moves worth under 0.05 eV, and any change that r²SCAN found in a larger supercell is added in each. Unless it's noted otherwise, the r²SCAN and rev-vdW-DF2 values are VASP's, shifted by our DFT code's difference from it on single points in r²SCAN. The HSE06 value comes from the same code and supercells as its levels, with no dispersion forces. The rev-vdW-DF2 value comes from single points in VASP on r²SCAN's structures and spins, at each charge within 0.5 eV of the lowest in r²SCAN. HSE06's and rev-vdW-DF2's formation energies haven't been checked against measurements.", "r²SCAN+rVV10": {"program": "VASP, shifted towards our DFT code", "charge": -1, "energy_eV": 1.14}, "HSE06": {"program": "our DFT code", "charge": -1, "energy_eV": 0.8, "by_charge_with_fermi_level_at_valence_band_top_eV": {"−1": 1.2}}, "rev-vdW-DF2": {"program": "VASP, shifted towards our DFT code", "charge": -1, "energy_eV": 1.09}, "agreement": {"on_the_sign": "they agree", "spread_eV": 0.34, "spread_as_percent_of_the_mean_size": 34}}, "explaining_quantities": {"about": "These are for the first supercell, and the charges that came out stable, except those whose energy is only an estimate. Each functional relaxes from the last one's structure, and stops once it's predicted to gain under 8 meV more (16 in r²SCAN, after its first step), so distances may be a few hundredths of an Å off its own minimum, or still the last one's. One k-point can split bonds that should be equal, by as much as 6% for a soft centre in a narrow gap, and so a splitting of that size doesn't show a real distortion. A guest's move off its site may be false too. Orbitals are Kohn–Sham ones at the supercell's one k-point, which misses the band edges, and count from that functional's own valence-band top with no correction for the cell's charge, so they aren't transition levels. The nearest atoms needn't all be bonded.", "host_band_edges_on_r²SCAN+rVV10's_structure_with_the_mean_potentials_aligned": {"r²SCAN+rVV10": {"valence_band_top_eV": 0.0, "conduction_band_bottom_eV": 0.6}, "HSE06": {"valence_band_top_eV": -0.15, "conduction_band_bottom_eV": 0.66}}, "host_static_permittivity_in_r²SCAN_principal_values": [217.1, 217.1, 217.1], "r²SCAN+rVV10": {"moments_and_shares": "within VASP's atomic spheres", "nearest_atoms_of_the_replaced_atom_Å": {"S": [2.97, 2.97, 2.97, 2.97, 2.97, 2.97]}, "by_charge": {"-1": {"nearest_atoms_Å": {"S": [2.6, 2.6, 2.61, 3.46, 3.47, 3.5]}, "guest_off_its_site_Å": 0.75, "largest_move_of_a_host_atom_Å": 0.15, "the_cell's_moment_μB": 0, "highest_filled_orbital": {"eV": -0.36, "percent_on_the_guest": 1}, "lowest_empty_orbital": {"eV": 0.98, "percent_on_the_guest": 1}}}}, "HSE06": {"moments_and_shares": "Hirshfeld's and Voronoi's, in our DFT code", "nearest_atoms_of_the_replaced_atom_Å": {"S": [2.97, 2.97, 2.97, 2.97, 2.97, 2.97]}, "by_charge": {"-1": {"nearest_atoms_Å": {"S": [2.6, 2.6, 2.62, 3.51, 3.51, 3.53]}, "guest_off_its_site_Å": 0.72, "largest_move_of_a_host_atom_Å": 0.15, "the_cell's_moment_μB": 0, "highest_filled_orbital": {"eV": -0.42, "percent_on_the_guest": 0}, "lowest_empty_orbital": {"eV": 1.21, "percent_on_the_guest": 1}}}}, "DD-RSH-CAM": {"moments_and_shares": "Hirshfeld's and Voronoi's, in our DFT code", "nearest_atoms_of_the_replaced_atom_Å": {"S": [2.97, 2.97, 2.97, 2.97, 2.97, 2.97]}, "by_charge": {"-1": {"nearest_atoms_Å": {"S": [2.64, 2.64, 2.66, 3.44, 3.44, 3.46]}, "guest_off_its_site_Å": 0.63, "largest_move_of_a_host_atom_Å": 0.15, "the_cell's_moment_μB": 0, "highest_filled_orbital": {"eV": -0.45, "percent_on_the_guest": 0}, "lowest_empty_orbital": {"eV": 1.02, "percent_on_the_guest": 0}}}}}, "structure": {"host": {"relaxed_in": "r²SCAN+rVV10", "relaxed_by": "our DFT code", "cell": {"a": 5.942}, "sites": [["Pb", "4a", 0, 0, 0], ["S", "4b", 0.5, 0.5, 0.5]], "starting_structure": "a measured one from the Crystallography Open Database"}, "defect_in_r²SCAN+rVV10": {"supercell_vectors_Å": [[8.913, 0.0, -8.913], [0.0, 8.913, -8.913], [8.913, 8.913, 0.0]], "the_16_nearest_atoms_from_the_guest_by_charge_Å": {"-1": [["S", 2.51, -0.47, -0.47], ["S", -0.48, -0.47, 2.51], ["S", -0.49, 2.51, -0.49], ["S", -3.41, -0.44, -0.44], ["S", -0.44, -0.44, -3.41], ["S", -0.46, -3.44, -0.46], ["Pb", -0.38, 2.55, 2.6], ["Pb", 2.61, 2.55, -0.39], ["Pb", 2.6, -0.43, 2.6], ["Pb", -0.38, 2.52, -3.31], ["Pb", -3.31, 2.52, -0.38], ["Pb", -3.31, -0.43, 2.54], ["Pb", 2.55, -0.43, -3.31], ["Pb", -0.38, -3.35, 2.55], ["Pb", 2.56, -3.36, -0.39], ["S", 2.5, 2.53, 2.5]]}}}, "notes": {"on all the methods": ["Charges from +1 to −3 were calculated, in a supercell of 54 atoms whose images lie 12.6 Å apart. There, at one mean-value k-point, away from Γ, VASP relaxed 22 defect structures with PBEsol, and then, with r²SCAN+rVV10, the best at each charge that the defect held. A relaxation stops, often at its first step in the second functional, once it is predicted to gain under 4 meV more in the first or 8 meV in the second (16 after its first step), and that gain is counted. One that runs out of steps may have up to 50 meV left. The size correction (after Kumagai and Oba) uses a static permittivity of over 200. Of the structures in PBEsol, 4 began from random distortions, at a charge of −1. Where PBEsol left other forms near the best there, the lowest few were relaxed in r²SCAN+rVV10 too. Last, one in PBEsol began from the best structure of a nearby charge. That stage found no clearly lower state that is counted. Since the first supercell's size can decide between close structures, one more of them, at a charge of −1, was relaxed in r²SCAN+rVV10 in a larger one too. No clearly lower state came of that.", "Only the nearest neighbours are listed, so longer bonds may be left out.", "Every value leaves out spin–orbit coupling, which in r²SCAN+rVV10 narrows the host's gap by 0.48 eV (82%).", "The host was relaxed with its symmetry kept. On a coarser k-mesh that both codes took, VASP's gap with the supercell's PAW files differs from our DFT code's in HSE06 by +0.011 eV (+1.4%), and in DD-RSH-CAM by +0.051 eV (+8.7%). The conduction-band bottom is set by our DFT code's gap, so depths below it from VASP's cells would change by as much against VASP's own.", "DD-RSH-CAM's share of exact exchange comes from the electronic permittivity in r²SCAN, and wasn't made self-consistent. Fitted to the screening in the random-phase approximation on r²SCAN's bands, its inverse range is 1.22 Å⁻¹.", "Spin–orbit coupling closes the host's gap in r²SCAN, or nearly does, and may invert its bands, so that gap's change may understate how far the edges move.", "The search can still miss a lower structure. In 91 settled defects of a random sample, twelve further random starting structures at each charge that they held lowered the least energy at some Fermi level by over 0.1 eV in 11, in r²SCAN's first supercell. The median of those falls was 0.4 eV (17% of the gap), and the largest 1.9 eV. Counting unstable charges too, 27 of 424 states fell by over 0.1 eV. This record's values include no such further random structures.", "To scale any error here, 0.1 eV is 12% of this crystal's gap in HSE06. The tests and other runs of ours that the methods' notes cite mostly used earlier builds of the programs."], "on r²SCAN+rVV10": ["Aligned by the mean electrostatic potential, HSE06's valence-band top lies 0.15 eV below r²SCAN+rVV10's, and its conduction-band bottom 0.06 eV above r²SCAN+rVV10's, whose gap is 0.60 eV with the supercell's settings. Unless it is said below, a deep level stays put while those edges move, so its depth changes by that edge's shift.", "With r²SCAN+rVV10, VASP also relaxed the states that are stable or nearly so in a larger supercell, of 128 atoms whose images lie 16.8 Å apart, and corrected them likewise. That changed their energies by +0.07 eV at −1. In that cell they and the perfect crystal were last relaxed with four k-points in place of one, which by itself changed their energies by up to 0.01 eV. The results include those changes, while the structures are the first cell's. Any other charge takes the change of the nearest one that was repeated. Counting from the valence-band top, the first cell alone gave (0/−1) shallow, under 0.01 eV from the valence-band top by a hydrogen-like model.", "The level (0/−1) is shallow: no deeper state of its hole was found by a search that began in PBEsol, and a hydrogen-like model with a calculated band mass of 0.16 free-electron masses binds it by under 0.01 eV.", "At a charge of −1, it has 3 S at 2.60 Å, where Pb had 6 S at 2.97 Å (of which 3 S are now 3.46 to 3.50 Å away), and lies 0.8 Å off the site.", "Where Ag has a partly filled d or f shell, its levels are less sure, since r²SCAN misplaces such a shell.", "With the Fermi level at the valence-band top, the formation energy is 1.49 eV at a charge of +1. By these runs that charge is never stable, and in a larger cell the defect may not keep it.", "With the Fermi level less than 0.40 eV below the conduction-band bottom its energy is below zero, so it would form until it had pushed the Fermi level back.", "The chemical potentials rest on energies at 0 K in r²SCAN+rVV10, by our DFT code, of the elements, the host and any competing phases, each relaxed within its symmetry and searched for lower magnetic states in small cells. Those phases were picked from lists of known and predicted crystals by earlier calculations and learned potentials' estimates, so one may have been missed. Unmeasured cells that seem to be only the host with a little of the guest weren't counted.", "The potentials depend on a compound of which our lists have no measured structure. If it isn't really so stable, the defect would usually cost less."], "on HSE06": ["Our DFT code then relaxed the perfect cell and three of the defect's structures in HSE06, on the same lattice but without dispersion forces. The perfect cell's atoms hardly moved. The valence-band top is the perfect cell's highest level, moved by HSE06's step from its k-point to the true top, and the gap of 0.8 eV is HSE06's by our DFT code.", "At each structure's end our DFT code searched for a lower electronic state, with the net spin free. The atoms were held in that search, so it can miss a state that is lower only once they have moved. For the states that count it found none more than 0.03 eV lower.", "With r²SCAN+rVV10, VASP also relaxed the states that are stable or nearly so in a larger supercell, of 128 atoms whose images lie 16.8 Å apart, and corrected them likewise. That changed their energies by +0.07 eV at −1. In that cell they and the perfect crystal were last relaxed with four k-points in place of one, which by itself changed their energies by up to 0.01 eV. HSE06 wasn't run in that cell, and its energies at those charges are given the same changes. Any other charge takes the change of the nearest one that was repeated.", "As the Fermi level rises through the gap, the defect's charge goes from 0 to −1. (0/−1) is shallow: no deeper state of its hole was found, and a hydrogen-like model with a calculated band mass of 0.16 free-electron masses binds it by under 0.01 eV. No positive state was found to be stable in the gap (though the crossing (+1/−1) lies only 0.49 eV inside the valence band).", "Counting from the valence-band top, the study from r²SCAN+rVV10's energies, in the same gap, has (0/−1) shallow, under 0.01 eV from the valence-band top by a hydrogen-like model.", "At a charge of −1, it has 3 S at 2.61 Å, where Pb had 6 S at 2.97 Å (of which 3 S are now 3.52 Å away), and lies 0.7 Å off the site.", "In HSE06 some of the charge is in a band at a charge of 0, so that state is left out.", "The defect's own relaxation in HSE06 gained 0.04 eV at +1 and 0.02 eV at −1.", "Where Ag has a partly filled d or f shell, its levels are less sure, since its starting structures and spins come from semilocal functionals, and a hybrid too can misplace such a shell.", "These further numbers aren't settled. A state at a charge of 0 isn't counted, since some of the charge is in a band. If it is counted, then by HSE06's own states, at +1, 0 and −1, (0/−1) lies 0.30 eV inside the valence band. The energy of so spread a hole depends on the cell. At its one k-point, the perfect crystal's highest filled level lies 0.40 eV below the valence-band top, and the hole gains up to 0.09 eV by exchange with itself.", "A shallow level's depth isn't the hybrid's own, since the model takes the mass and permittivity that the study in r²SCAN used."], "on DD-RSH-CAM": ["Our DFT code then relaxed the perfect cell and three of the defect's structures in DD-RSH-CAM, on the same lattice but without dispersion forces. The perfect cell's atoms hardly moved. The valence-band top is the perfect cell's highest level, moved by DD-RSH-CAM's step from its k-point to the true top, and the gap of 0.6 eV is DD-RSH-CAM's by our DFT code. DD-RSH-CAM's share of exact exchange falls from 100% at short range to 7% at long range, which is the inverse of the crystal's electronic permittivity, and is half way between at 0.4 Å.", "At each structure's end our DFT code searched for a lower electronic state, with the net spin free. The atoms were held in that search, so it can miss a state that is lower only once they have moved. For the states that count it found none more than 0.03 eV lower.", "With r²SCAN+rVV10, VASP also relaxed the states that are stable or nearly so in a larger supercell, of 128 atoms whose images lie 16.8 Å apart, and corrected them likewise. That changed their energies by +0.07 eV at −1. In that cell they and the perfect crystal were last relaxed with four k-points in place of one, which by itself changed their energies by up to 0.01 eV. DD-RSH-CAM wasn't run in that cell, and its energies at those charges are given the same changes. Any other charge takes the change of the nearest one that was repeated.", "As the Fermi level rises through the gap, the defect's charge goes from 0 to −1. (0/−1) is shallow: no deeper state of its hole was found, and a hydrogen-like model with a calculated band mass of 0.16 free-electron masses binds it by under 0.01 eV. No positive state was found to be stable in the gap.", "Counting from the valence-band top, the study from r²SCAN+rVV10's energies, in HSE06's gap of 0.8 eV, has (0/−1) shallow, under 0.01 eV from the valence-band top by a hydrogen-like model.", "At a charge of −1, it has 3 S at 2.65 Å, where Pb had 6 S at 2.97 Å (of which 3 S are now 3.45 Å away), and lies 0.6 Å off the site.", "In DD-RSH-CAM some of the charge is in a band at a charge of 0, so that state is left out.", "The defect's own relaxation in DD-RSH-CAM gained 0.03 eV at +1 and 0.04 eV at −1.", "Where Ag has a partly filled d or f shell, its levels are less sure, since its starting structures and spins come from semilocal functionals, and a hybrid too can misplace such a shell.", "These further numbers aren't settled. A state at a charge of 0 isn't counted, since some of the charge is in a band. If it is counted, then by DD-RSH-CAM's own states, at +1, 0 and −1, (0/−1) lies 0.28 eV inside the valence band. The energy of so spread a hole depends on the cell. At its one k-point, the perfect crystal's highest filled level lies 0.43 eV below the valence-band top, and the hole gains up to 0.12 eV by exchange with itself.", "A shallow level's depth isn't the hybrid's own, since the model takes the mass and permittivity that the study in r²SCAN used."]}, "run_times": ["HSE06 single point, with a search for lower states, in our DFT code (54 atoms): 217 s on 8 vCPUs (AMD EPYC).", "HSE06 relaxation, with a search for lower states, in our DFT code, 4 runs (54 atoms): 83 to 1,504 s each on 8 vCPUs (AMD EPYC, Intel Xeon).", "HSE06 band edges of the host in our DFT code (2 atoms): 6 s on 16 vCPUs (AMD EPYC).", "DD-RSH-CAM single point, with a search for lower states, in our DFT code (54 atoms): 267 s on 8 vCPUs (AMD EPYC).", "DD-RSH-CAM relaxation, with a search for lower states, in our DFT code, 4 runs (54 atoms): 235 to 1,148 s each on 8 vCPUs (AMD EPYC, Intel Xeon).", "DD-RSH-CAM band edges of the host in our DFT code (2 atoms): 12 s on 16 vCPUs (Intel Xeon).", "HSE06 single point of a reference in our DFT code, 2 runs (1 atoms): 9 to 13 s each on 8 vCPUs (AMD EPYC, Intel Xeon).", "r²SCAN+rVV10 single point, with a search for lower states, in our DFT code, 2 runs (54 atoms): 37 to 40 s each on 8 vCPUs (AMD EPYC).", "r²SCAN+rVV10 single point of a reference in our DFT code, 2 runs (1 atoms): 4 to 6 s each on 8 vCPUs (AMD EPYC, Intel Xeon)."]}